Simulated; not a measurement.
{"formula": "RuPd", "space_group": "P4/nmm", "property": "plasma frequency and Fermi velocity", "method": {"name": "r²SCAN", "program": "The DFT code and BoltzTraP2 26.3.1", "known_error": "In our tests on 28 metals, its plasma frequencies missed the measured ones by 13% in the median and were mostly too high, most of all in the magnets Fe and FeSn, at 1.7 and 2.6 times the measured."}, "notes": ["BoltzTraP2 interpolated the bands from 315 irreducible k-points. The sums over the Fermi surface are at 300 K, without spin–orbit coupling. The plasma frequency is Drude's, unscreened. All electrons are taken to have one mean free path λ, which isn't calculated. Correlations that make electrons heavier are left out."], "values": {"plasma_frequency_eV": 7.19, "rms_fermi_velocity_1e5_m_per_s": 5.3, "resistivity_times_mean_free_path_1e-16_ohm_m2": 5.3, "lowest_plasma_frequency_eV": 5.04, "highest_plasma_frequency_eV": 8.05, "resistivity_times_mean_free_path_along_best_axis_1e-16_ohm_m2": 4.19, "resistivity_times_mean_free_path_along_worst_axis_1e-16_ohm_m2": 11.2}, "structure": {"origin_choice": 2, "cell": {"a": 2.71, "c": 7.755}, "sites": [["Ru", "2c", 0.25, 0.25, 0.1099], ["Pd", "2c", 0.25, 0.25, 0.6326]], "relaxed_in": "r²SCAN", "starting_structure": "a calculated one from the Alexandria database"}, "ground_state": {"method": "r²SCAN", "program": "dft", "energy_above_hull_meV_per_atom": 79, "magnetic_order": "none"}, "notes_on_the_results": {"notes": ["The plasma frequency is 8.05 eV in the ab plane and 5.04 along c, with a root mean square of 7.19. On their own k-mesh, these sums have 1.00 states per eV and atom at the Fermi level.", "The resistivity times λ is 4.19 × 10⁻¹⁶ Ω m² in the ab plane and 11.2 along c, with a harmonic mean of 5.30."]}, "run_times": {"this_property": ["r²SCAN single point with band energies, 3 runs (4 atoms, 768 k-points): from 11 s (bands at 140 k-points) to 21 s (bands at 315 k-points) on 4 vCPUs (Intel Xeon), summing to 50 s.", "BoltzTraP2, band interpolation and Boltzmann transport, 2 runs (4 atoms, 9 bands): 12 s (140 irreducible k-points) and 12 s (315 irreducible k-points) on 4 vCPUs (AMD EPYC).", "Together these used 4.9 vCPU-minutes."]}}